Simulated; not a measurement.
{"fragment": "CH2OH", "formula": "CH3O", "covered_by": "CH2CHCHCH2*, 2 in the cell, or 2.0 a nm²", "face": "Ru(0001)", "about": "Part of a network of reactions for the thermal atomic layer deposition of Ru on itself. The slab was cut from the crystal at rev-vdW-DF2's lattice (a = 2.711, c = 4.276 Å), and is 6.4 Å thick, with its lowest 50% of atoms held. In rev-vdW-DF2's tests of this slab with Cl, CO and an adatom, a finer k-mesh than the energies' moved an energy of adsorption by up to 0.01 eV (0.5%), a wider cell (where the site was the same) by 0.01 eV (0.6%), and more held layers by 0.07 eV (3.3%), where the percentages are of those energies' mean size.", "method": "Plane-wave PAW DFT in our DFT code. rev-vdW-DF2 made the structures and vibrations, from starts that learned potentials proposed, and r²SCAN+rVV10, optB88-vdW and RPBE are single points on those structures. optB88-vdW is close kin to rev-vdW-DF2, so their agreement shows little. RPBE has no dispersion, so it binds large fragments too weakly, to the slab and to each other. A star marks what is adsorbed. Energies are electronic, with no zero-point energy unless they say so. PET-MAD ran with D3 dispersion. The slab is Ru64, with its lowest 32 atoms held, in a cell of 1.02 nm² by 22.5 Å, with a dipole correction. Its k-mesh is 2×2 shifted for structures and 3×3 shifted for energies, which are extrapolated from a Gaussian smearing of 0.2 eV. Each energy had a search for lower electronic states. rev-vdW-DF2's also tested for a magnet, and the other methods have spin only where it found one. In a bond or a structure the slab's atoms are marked (s) and the layer's (l), and z is from the slab's highest atom under the layer alone. Atoms count as bonded within 1.22 times the sum of their covalent radii plus 0.1 Å, and hollows of different stacking aren't told apart. Wavenumbers are with the slab held still, so by the reduced mass the stretch of a bond to one of its atoms is too low, by up to about half where that atom is much the lighter. The layer is held still too, so the stretch of a heavy atom's bond to one of its light atoms can be several times too low. The layer's copies are spectators, and whatever the equation names is added to them. Every structure has that same count, which stay whole on the slab but are arranged anew, and its energy is taken against the layer alone, as its own search arranged it, which needn't be the lowest way. What is added can squeeze the spectators into the rest of a small cell, which can cost more than on a wide face at this coverage. Only a metal atom that is added, bare or in a complex, may bond to spectators, and not if one of its ligands is their like. Any other bond to one counts as another species, and so as another step. Whether such a layer would form, or last at a process's temperature, isn't tested here.", "the_layer_alone_in_rev-vdW-DF2": {"copies_by_their_bonds": {"C to 1 Ru (×2); C to 2 Ru; C to 3 Ru": 2}}, "known_errors": ["Against 9 binding energies of H, O and small molecules on Ru, Rh and Ir, derived from measurements, the mean absolute error was 0.33 eV (29% of the mean size) in rev-vdW-DF2, 0.49 (43%) in r²SCAN+rVV10, 0.33 (29%) in optB88-vdW and 0.29 (25%) in RPBE. In rev-vdW-DF2, all of them were too strong. RPBE's error is mostly that of NH₃ and two alkanes, which it binds too weakly or not at all. In rev-vdW-DF2, 7 differences between them of over 0.2 eV (0.61 on average) were 25% off, and 100% had the right sign. So rev-vdW-DF2 missed our pass mark (0.2 eV and 25%, with differences under 50% off and 85% right in sign). Trends between faces are barely tested. No measured case had a halogen, a precursor or a large ligand, or was on Mo or a compound.", "That check is of clean faces. Among spectators only two values were checked, water's binding among O on Ru and CO's barrier to burning among O on Rh (with 0.44 of a layer, against the measured 0.5), and the mean absolute error was 0.18 eV (20% of the mean size) in rev-vdW-DF2, 0.33 (37%) in r²SCAN+rVV10, 0.18 (21%) in optB88-vdW and 0.27 (30%) in RPBE. These are too few for a pass.", "A lower arrangement may exist. A fragment that is no step's reactant has seldom had such a start.", "Of 161 random states and tops on covered faces, a search twice as long from another seed found one lower by over 0.1 eV for 29 (18%), by 1.12 eV at most, and only a higher one for 25. It found one for 1 of the 2 that had none.", "In 14 random cases with no spin in the narrower cells, VASP's r²SCAN+rVV10 gave the saddles' heights over their two ends within 0.008 eV of this program's on average (1.0% of their mean size), and 0.04 eV at worst."], "search": "The learned potential PET-MAD relaxed 72 starts, and then 32 changes to the lowest. Some were set aside, as it bonded to a spectator (7 starts); a spectator broke up (5 starts). Another learned potential relaxed the lowest again. DFT relaxed 5 of the proposed structures.", "reaction": "CH4(g) + H2O(g) → CH2OH* + 1.5 H2(g)", "its_energy_eV": {"covered": {"rev-vdW-DF2": 0.96, "r²SCAN+rVV10": 0.96, "optB88-vdW": 0.93, "RPBE": 1.93, "range": "1.00 eV, 84% of their mean size (0.03 eV without RPBE)", "signs": "agree"}, "clean": {"rev-vdW-DF2": 0.78, "r²SCAN+rVV10": 0.74, "optB88-vdW": 0.83, "RPBE": 1.71}}, "rise_from_the_clean_face_eV": {"rev-vdW-DF2": 0.18, "r²SCAN+rVV10": 0.22, "optB88-vdW": 0.11, "RPBE": 0.22, "range": "0.11 eV, 60% of their mean size (0.11 eV without RPBE)", "signs": "agree"}, "in_rev-vdW-DF2": {"bonded": "C to 2 Ru; H to 1 Ru; O to 1 Ru", "bonded_on_the_clean_face": "C to 2 Ru; H to 1 Ru; O to 1 Ru", "bonds_to_the_slab_Å": {"C1–Ru(s)": [2.13, 2.4], "H2–Ru(s)": [1.99], "O4–Ru(s)": [2.3]}, "own_bonds_Å": {"C1–H2": 1.15, "C1–H3": 1.1, "C1–O4": 1.48, "O4–H5": 0.98}, "bader_charge_e": -0.34, "bader_charges_e": {"C1": 0.12, "H2": -0.03, "H3": 0.04, "O4": -1.02, "H5": 0.54}, "work_function_eV": {"the_layer_alone": 3.98, "with_it": 3.77}, "wavenumbers_cm-1": "153 173 252 281 445 534 579 793 1023 1174 1220 1395 2413 2921 3431", "to_the_nearest_spectators_Å": ["O4–H(l) 2.36", "H2–H(l) 2.55"], "structure_Å": "C1 0.00 0.00 1.78; H2 -0.81 -0.81 1.89; H3 -0.27 0.70 2.60; O4 1.22 -0.75 2.16; H5 1.93 -0.07 2.25; Ru(s) 0.31 1.15 0.02; Ru(s) -1.01 -1.16 -0.06; Ru(s) 1.69 -1.17 -0.05; H(l) 0.16 -2.81 2.60; H(l) -3.08 -1.65 2.68"}, "run_times": ["a search for a fragment's layers with the learned potential PET-MAD (124 atoms): 1,649 s on 16 vCPUs (AMD EPYC).", "anneals by molecular dynamics, and relaxations with a learned potential, and not DFT (84 atoms): 85 s on one shared H100.", "relaxations with a learned potential, and not DFT, 2 runs (84 to 89 atoms): 1 to 3 s each on one shared H100.", "rev-vdW-DF2 relaxation of a slab in our DFT code, 9 runs (84 to 89 atoms): 66 to 247 s each on 16 vCPUs (AMD EPYC, Intel Xeon).", "rev-vdW-DF2 single point on a slab in our DFT code, with a search for lower electronic states, 5 runs (84 to 89 atoms): 41 to 842 s each on 16 vCPUs (AMD EPYC, Intel Xeon).", "a search for a fragment's poses with the learned potential PET-MAD (69 atoms): 109 s on 16 vCPUs (AMD EPYC).", "a search for a fragment's poses among spectators with the learned potential PET-MAD (89 atoms): 467 s on 16 vCPUs (Intel Xeon).", "r²SCAN+rVV10 single point on a slab in our DFT code, with a search for lower electronic states, 2 runs (84 to 89 atoms): 144 to 284 s each on 16 vCPUs (AMD EPYC, Intel Xeon).", "optB88-vdW single point on a slab in our DFT code, with a search for lower electronic states, 2 runs (84 to 89 atoms): 59 to 76 s each on 16 vCPUs (AMD EPYC).", "RPBE single point on a slab in our DFT code, with a search for lower electronic states, 2 runs (84 to 89 atoms): 65 to 71 s each on 16 vCPUs (Intel Xeon).", "rev-vdW-DF2 force constants of an adsorbate by finite differences in our DFT code (89 atoms): 756 s on 16 vCPUs (Intel Xeon)."]}